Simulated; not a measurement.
{"formula": "Al4GeO8", "space_group": "C2/m", "property": "point defect", "of": {"defect": "Mg on Al's site", "site": ["Al", "4i", 0.2396, 0, 0.6357]}, "method": {"name": "HSE06 supercell at one k-point, with the atoms held where r²SCAN left them after a search in PBEsol, and corrected for its size", "program": "VASP 6.6.1, with our DFT code for the band gap and the permittivities, and pydefect 0.10.1 for the correction", "known_error": "Only two deep acceptors' levels were checked, which were 0.06 and 0.13 eV deeper than measured; it binds localised holes less deeply than our study in r²SCAN, by up to 2 eV in the widest gaps."}, "notes": ["Charges from +1 to −1 were calculated, in a supercell of 104 atoms whose images lie 10.8 Å apart. There, at one mean-value k-point, away from Γ, VASP relaxed eleven defect structures with PBEsol, and then, with r²SCAN, the best at each charge that the defect held. A relaxation stops, often at its first step in the second functional, once it is predicted to gain under 4 meV more in the first or 8 meV in the second, and that gain is counted. One that runs out of steps may have up to 50 meV left. The size correction (after Kumagai and Oba) uses a static permittivity of 7.5 to 9.0 by axis. Of two sites it is on the one that is lowest at a charge of −1, by 0.17 eV in PBEsol. Its other charges were started only there, and on another site its levels may differ.", "Only the nearest neighbours are listed, so longer bonds may be left out.", "The remaining notes are on the crystal's structure and ground state.", "The gap in r²SCAN is typically 20 to 30% too narrow, by our tests."], "caution": "Some of these results are doubtful; see the notes after them.", "structure": {"cell": {"a": 11.731, "b": 2.911, "c": 9.144, "beta": 124.61}, "sites": [["Al", "4i", 0.2396, 0, 0.6357], ["Al", "4i", 0.4622, 0, 0.2856], ["Ge", "2a", 0, 0, 0], ["O", "4i", 0.1072, 0, 0.69], ["O", "4i", 0.1651, 0, 0.2205], ["O", "4i", 0.3557, 0, 0.5403], ["O", "4i", 0.4386, 0, 0.0773]], "relaxed_in": "r²SCAN", "starting_structure": "a calculated one, made by putting other elements into a structure from the Materials Project or the Crystallography Open Database and relaxing it with the learned potential PET-OMat"}, "values": {"host_band_gap_eV": 5.95, "stable_charges": [0, -1], "further_charges_may_be_stable": true, "transition_levels": [{"charges": "0/-1", "above_valence_band_eV": 0.92, "below_conduction_band_eV": 5.03}]}, "ground_state": {"method": "r²SCAN", "program": "our DFT code", "energy_above_hull_meV_per_atom": 16, "magnetic_order": "none"}, "notes_on_the_results": {"notes": ["VASP then ran HSE06 on two of the defect's structures and on the perfect cell, with the atoms held. Those are the states that were stable in r²SCAN or might become so, and the hybrid hasn't tested any other charge. The valence-band top is the perfect cell's highest level, moved by r²SCAN's step from its k-point to the true top, and the gap of 5.9 eV is HSE06's by our DFT code.", "As the Fermi level rises through the gap, the defect's charge goes from 0 to −1. (0/−1) lies 0.92 eV above the valence-band top and 5.03 eV below the conduction-band bottom. No positive state was found to be stable in the gap (but no starting structure put a second hole into the first one's distortion).", "Counting from the valence-band top, the study from r²SCAN's energies, in the same gap, has (0/−1) at 1.70 eV. That study's energy at a charge of 0 isn't plain r²SCAN's, whose self-interaction tends to spread a carrier. The trapped hole's energy is taken from its orbital, as calculated in the same structure without that carrier.", "At a charge of −1, it has 6 O at 1.96 to 2.11 Å, where Al had 6 O at 1.85 to 1.99 Å. At a charge of 0, with one unpaired electron and 77% of the atoms' spin on one O, it has 6 O at 1.95 to 2.08 Å, where Al had 6 O at 1.85 to 1.99 Å.", "With self-interaction taken out, the study in r²SCAN traps a hole 1.70 eV from the valence-band top, at a charge of 0. Methods can differ by half an eV or more on such a carrier, even on one structure.", "HSE06 often makes so wide a gap too narrow, by a few tenths of an eV or, in the widest, by over 2 eV, so levels may lie further from one edge or both than is given, and one just inside the true gap may be missed."]}, "run_times": {"this_property": ["Our DFT code, r²SCAN single point (13 atoms, 80 k-points): 5 s on 4 vCPUs (Intel Xeon).", "Our DFT code, HSE06 single point with band energies (13 atoms, 48 k-points, bands at 1 k-point): 23 s on 16 vCPUs (Intel Xeon).", "Our DFT code, r²SCAN single point with band energies (13 atoms, 144 k-points, bands at 4 k-points): 9 s on 4 vCPUs (Intel Xeon Platinum 8488C).", "Our DFT code, r²SCAN DFPT Γ-point phonons, permittivity and Born charges with their ground state (13 atoms, 80 k-points, further k-points of its own for the field's response): 13 s on 16 vCPUs (AMD EPYC).", "pydefect, finite-size charge corrections, 17 runs: 2 to 3 s each on 4 vCPUs (AMD EPYC), summing to 35 s.", "Its runs, timed or not, include those on the perfect crystal, and the semilocal search for the defect's structures."]}}